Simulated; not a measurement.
{"formula": "BaCuCrS3", "space_group": "P2_1/m", "property": "electric field gradients and quadrupole couplings", "method": {"name": "r²SCAN", "program": "dft", "known_error": "In our tests on 74 crystals, none a known magnet or with a U, 83 quadrupole couplings lay typically 10% from the measured ones, but small ones can be far off, and in four salts with nearly degenerate d orbitals Fe's Mössbauer splittings were mostly 1.6 to 3 times too large."}, "notes": ["The gradients are for atoms at rest. Vzz is the tensor's principal value of largest size. A coupling is the size of eQVzz/h, for the isotope's tabulated quadrupole moment Q (Stone, IAEA, INDC(NDS)-0833, 2021). A site's number counts its element's sites in the structure's order.", "The gradients are those of the magnetic state, whose order, uneven filling of the orbitals or slight distortion can give a site a gradient or an asymmetry that the structure's symmetry forbids. Where it makes a site's atoms differ, the largest is given. An NQR line leaves out the hyperfine field of that order, which would split it.", "The remaining notes are on the crystal's structure and ground state.", "r²SCAN can choose the wrong magnetic order, or give one to a crystal that really has none."], "caution": "Some of these results are doubtful; see the notes after them.", "values": {"sites": {"Ba": {"Vzz_1e21_V_per_m2": -7.63, "asymmetry": 0.25, "isotope": "137Ba", "quadrupole_coupling_size_MHz": 43.5, "highest_NQR_line_MHz": 22.0}, "Cu": {"Vzz_1e21_V_per_m2": -0.95, "asymmetry": 0.08, "Vzz_axis": "along b", "isotope": "63Cu", "quadrupole_coupling_size_MHz": 5.08, "highest_NQR_line_MHz": 2.54}, "Cr": {"Vzz_1e21_V_per_m2": -2.48, "asymmetry": 0.52, "isotope": "53Cr", "quadrupole_coupling_size_MHz": 9.01, "highest_NQR_line_MHz": 4.7}, "S1": {"Vzz_1e21_V_per_m2": 2.53, "asymmetry": 0.96, "isotope": "33S", "quadrupole_coupling_size_MHz": 4.24, "highest_NQR_line_MHz": 2.43}, "S2": {"Vzz_1e21_V_per_m2": -2.49, "asymmetry": 0.79, "isotope": "33S", "quadrupole_coupling_size_MHz": 4.18, "highest_NQR_line_MHz": 2.3}, "S3": {"Vzz_1e21_V_per_m2": 2.95, "asymmetry": 0.71, "isotope": "33S", "quadrupole_coupling_size_MHz": 4.94, "highest_NQR_line_MHz": 2.67}}}, "structure": {"cell": {"a": 7.805, "b": 3.808, "c": 8.749, "beta": 108.74}, "sites": [["Ba", "2e", 0.2183, 0.25, 0.2595], ["Cu", "2e", 0.0811, 0.25, 0.5933], ["Cr", "2e", 0.6715, 0.25, 0.1483], ["S", "2e", 0.1255, 0.25, 0.8657], ["S", "2e", 0.5331, 0.25, 0.8601], ["S", "2e", 0.7617, 0.25, 0.4454]], "relaxed_in": "r²SCAN", "starting_structure": "a calculated one from the Alexandria database"}, "ground_state": {"method": "r²SCAN", "program": "dft", "energy_above_hull_meV_per_atom": 9, "magnetic_order": "antiferromagnetic"}, "notes_on_the_results": {"notes": ["By Löwdin's projections, Cu's d orbitals hold 9.78 electrons, and dxy + dx²−y² − (dxz + dyz)/2 − dz² is −0.01, with z along the axis of Vzz. These counts move charge from anions to cations, so they compare only between sites with like neighbours, and to about 0.03 electron. A positive imbalance makes Vzz more positive, but uneven p orbitals, which aren't counted, often outweigh it.", "Where the asymmetry is near 1, Vzz's sign and axis say little.", "The remaining notes are on the crystal's structure and ground state.", "Without a U, the gap in r²SCAN of a compound with moments on an open d shell can be several times too narrow."]}, "run_times": {"this_property": ["r²SCAN single point with electric field gradients (24 atoms, 80 k-points, spin-polarised): 33 s on 16 vCPUs (AMD EPYC).", "r²SCAN single point (24 atoms, 80 k-points, spin-polarised): 49 s on 16 vCPUs (AMD EPYC).", "Together these used 22 vCPU-minutes."]}}